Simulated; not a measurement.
{"formula": "Tl2Mn3S6", "space_group": "C2/m", "property": "plasma frequency and Fermi velocity", "method": {"name": "r²SCAN", "program": "The DFT code and BoltzTraP2 26.3.1", "known_error": "In our tests on 28 metals, its plasma frequencies missed the measured ones by 13% in the median and were mostly too high, most of all in the magnets Fe and FeSn, at 1.7 and 2.6 times the measured."}, "notes": ["BoltzTraP2 interpolated the bands from 5132 irreducible k-points. The sums over the Fermi surface are at 300 K, without spin–orbit coupling. The plasma frequency is Drude's, unscreened. All electrons are taken to have one mean free path λ, which isn't calculated. Correlations that make electrons heavier are left out.", "These are the figures of the magnetic order that is given, and can change much with that order.", "The remaining notes are on the crystal's structure and ground state.", "Without a U, r²SCAN can turn an insulating sulfide or selenide with moments into a metal, as r²SCAN did GaV₄S₈ in our tests, though most such metals had no gap in HSE06 either.", "r²SCAN can give a metal moments that are too large, or that the real one lacks, and can choose the wrong order."], "values": {"plasma_frequency_eV": 2.37, "rms_fermi_velocity_1e5_m_per_s": 3.51, "resistivity_times_mean_free_path_1e-16_ohm_m2": 32.6, "lowest_plasma_frequency_eV": 1.89, "highest_plasma_frequency_eV": 2.94, "resistivity_times_mean_free_path_along_best_axis_1e-16_ohm_m2": 22.9, "resistivity_times_mean_free_path_along_worst_axis_1e-16_ohm_m2": 46.2, "spin_polarisation_of_current_percent": 100}, "structure": {"cell": {"a": 6.109, "b": 10.599, "c": 7.689, "beta": 105.54}, "sites": [["Tl", "4g", 0, 0.1661, 0], ["Mn", "2c", 0, 0, 0.5], ["Mn", "4h", 0, 0.3311, 0.5], ["S", "4i", 0.2741, 0, 0.3254], ["S", "8j", 0.2274, 0.1659, 0.6791]], "relaxed_in": "r²SCAN", "starting_structure": "a calculated one from the Alexandria database"}, "ground_state": {"method": "r²SCAN", "program": "dft", "energy_above_hull_meV_per_atom": 4, "magnetic_order": "ferromagnetic"}, "notes_on_the_results": {"notes": ["The plasma frequency is 2.94 eV at 15° from c, 2.15 at 15° from the normal to the bc plane and 1.89 along b, with a root mean square of 2.37.", "The resistivity times λ is 22.9 × 10⁻¹⁶ Ω m² at 13° from c, 37.5 at 13° from the normal to the bc plane and 46.2 along b, with a harmonic mean of 32.6.", "The mean plasma frequency is 2.37 eV for the majority spin and 0.00 eV for the minority spin, which add in squares. In these sums the two spins have 0.38 and 0.00 states per eV and atom. With one relaxation time, the current's spin polarisation is 100%, in favour of the majority spin."]}, "run_times": {"this_property": ["r²SCAN single point with band energies, 21 runs (11 atoms, 448 k-points, spin-polarised): from 18 s (bands at 320 k-points) to 62 s (bands at 570 k-points) on 16 vCPUs, summing to 12 min.", "BoltzTraP2, band interpolation and Boltzmann transport, 4 runs (11 atoms, 6 bands): from 3 s (114 irreducible k-points) to 18 s (1,859 irreducible k-points) on 4 vCPUs (AMD EPYC), summing to 28 s.", "BoltzTraP2, band interpolation and Boltzmann transport (11 atoms, 6 bands, 5,132 irreducible k-points): 67 s on 32 vCPUs (AMD EPYC).", "Together these used 3.9 vCPU-hours."]}}